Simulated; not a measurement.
{"formula": "Mg5Au6Ge", "space_group": "Cmmm", "property": "electric field gradients and quadrupole couplings", "method": {"name": "r²SCAN", "program": "dft", "known_error": "In our tests on 74 crystals, 83 quadrupole couplings of various elements lay typically 10% from the measured ones, and within 25% four times in five, though small ones can be far off."}, "notes": ["The gradients are for atoms at rest. Vzz is the tensor's principal value of largest size. A coupling is the size of eQVzz/h, for the isotope's tabulated quadrupole moment Q (Stone, IAEA, INDC(NDS)-0833, 2021). A site's number counts its element's sites in the structure's order. The gradients are calculated with harder PAW data than usual, which can change the gradients at elements other than Au by about a tenth.", "Spin–orbit coupling is left out, which can move the gradients at and beside Au. In our tests it moved some heavy elements' by next to nothing, and Bi's in Bi₂Se₃ by over half."], "caution": "Some of these results are doubtful; see the notes after them.", "structure": {"cell": {"a": 4.592, "b": 13.802, "c": 6.647}, "sites": [["Mg", "2a", 0, 0, 0], ["Mg", "4i", 0, 0.3317, 0], ["Mg", "4j", 0, 0.3352, 0.5], ["Au", "4l", 0, 0.5, 0.2427], ["Au", "8n", 0, 0.169, 0.2508], ["Ge", "2d", 0, 0, 0.5]], "relaxed_in": "r²SCAN", "starting_structure": "a calculated one from the Alexandria database"}, "values": {"sites": {"Mg1": {"Vzz_1e21_V_per_m2": 0.65, "asymmetry": 0.87, "isotope": "25Mg", "quadrupole_coupling_size_MHz": 3.11, "highest_NQR_line_MHz": 0.84}, "Mg2": {"Vzz_1e21_V_per_m2": 0.21, "asymmetry": 0.06, "isotope": "25Mg", "quadrupole_coupling_size_MHz": 0.991, "highest_NQR_line_MHz": 0.297}, "Mg3": {"Vzz_1e21_V_per_m2": -0.33, "asymmetry": 0.0, "isotope": "25Mg", "quadrupole_coupling_size_MHz": 1.59, "highest_NQR_line_MHz": 0.478}, "Ge": {"Vzz_1e21_V_per_m2": 2.05, "asymmetry": 0.16, "isotope": "73Ge", "quadrupole_coupling_size_MHz": 9.71, "highest_NQR_line_MHz": 1.62}}}, "ground_state": {"method": "r²SCAN", "program": "dft", "energy_above_hull_meV_per_atom": 58, "magnetic_order": "none"}, "notes_on_the_results": {"notes": ["At Au2, a coarser mesh of k-points changes the gradient by 24%.", "By Löwdin's projections, Au1's d orbitals hold 9.78 electrons, and dxy + dx²−y² − (dxz + dyz)/2 − dz² is +0.02, with z along the axis of Vzz; Au2's d orbitals hold 9.81 electrons, and dxy + dx²−y² − (dxz + dyz)/2 − dz² is +0.02, with z along the axis of Vzz. These counts move charge from anions to cations, so they compare only between sites with like neighbours, and to about 0.03 electron. A positive imbalance makes Vzz more positive, but uneven p orbitals, which aren't counted, often outweigh it.", "At Mg1, Mg2, Mg3 and Ge, a coarser mesh of k-points may change the gradient by up to a quarter, or by 0.04 × 10²¹ V/m² where it is small.", "Where the asymmetry is near 1, Vzz's sign and axis say little."]}, "run_times": {"this_property": ["r²SCAN single point with electric field gradients, 2 runs (12 atoms, 800 eV cutoff): 15 s (432 k-points) and 68 s (900 k-points) on 16 vCPUs.", "r²SCAN single point (12 atoms, 432 k-points): 8 s on 16 vCPUs (AMD EPYC).", "Together these used 24 vCPU-minutes."]}}